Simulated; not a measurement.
{"formula": "CuPd3O6", "space_group": "Cmmm", "property": "magnetic ground state among collinear orders", "method": {"name": "r²SCAN", "program": "dft", "known_error": "On oxides and halides that come out as metals without a U in our tests, it told rightly whether a magnet has a net moment or is an antiferromagnet in 25 of 44, and gave moments to 32 of 38 that have no magnetic order. Its competing phases and elements may have used any of our builds. Put on one zero, their energies agreed within 0.13 meV per atom in nine of ten, but about one magnetic run in fifty ended in another state."}, "notes": ["The moments are spins alone, and a site's is that within a sphere whose radius is about 0.4 of its atom's shortest bond.", "Without a U, r²SCAN can turn an insulating oxide or halide with moments into a metal.", "r²SCAN can give a metal moments that are too large, or that the real one lacks, and can choose the wrong order."], "caution": "Some of these results are doubtful; see the notes after them.", "values": {"magnetic_order": "antiferromagnetic", "kind_of_order_is_decided_in_this_method": true, "net_moment_μB_per_formula_unit": 0.0, "site_moments_μB": {"Cu": [0.62, -0.62]}, "list_of_orders": [{"order": "the ground state's order (spins opposed in all of the Cu–Cu pairs at 3.07 Å, all at 6.12 Å and none at 6.15 Å)", "energy_meV_per_magnetic_atom": -7.6}, {"order": "spins opposed in half of the Cu–Cu pairs at 3.07 Å, none at 6.12 Å and all at 6.15 Å", "energy_meV_per_magnetic_atom": -3.7}, {"order": "spins opposed in all of the Cu–Cu pairs at 3.07 Å, none at 6.12 Å and none at 6.15 Å", "energy_meV_per_magnetic_atom": -1.9}, {"order": "spins opposed in half of the Cu–Cu pairs at 3.07 Å, all at 6.12 Å and all at 6.15 Å", "energy_meV_per_magnetic_atom": -1.4}, {"order": "parallel spins", "energy_meV_per_magnetic_atom": 0}]}, "structure": {"cell": {"a": 7.172, "b": 9.892, "c": 3.082}, "sites": [["Cu", "2a", 0, 0, 0], ["Pd", "2b", 0.5, 0, 0], ["Pd", "4f", 0.25, 0.25, 0.5], ["O", "4j", 0, 0.1427, 0.5], ["O", "8p", 0.2048, 0.3723, 0]], "relaxed_in": "r²SCAN", "starting_structure": "a calculated one from the Open Quantum Materials Database"}, "ground_state": {"method": "r²SCAN", "program": "dft", "energy_above_hull_meV_per_atom": 0}, "notes_on_the_results": {"notes": ["By their coarse meshes of k-points, the list's energies can be several meV off.", "In a separate calculation of its elastic constants at 0 K, a strain lowered the structure's energy, so it came out mechanically unstable. These values are for it undistorted.", "Spins are opposed in all of the Cu–Cu pairs at 3.08 Å.", "This is the lowest state found from 13 collinear starts. The list's distances and energies, per Cu, are from rougher runs with fewer k-points, on the structure relaxed from parallel spins. With the two compared states relaxed and with the full k-points, this state lies 8.6 meV per Cu below parallel spins. The list leaves out further states, from +4.4 up."]}}